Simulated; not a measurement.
{"formula": "La6CTe5", "space_group": "C2/m", "property": "Bader charges", "method": {"name": "r²SCAN+rVV10, with Bader's analysis of the density", "program": "our DFT code", "known_error": "In our tests on over 100 crystals, our DFT code's and VASP's mean charges of an element differed by 0.01 e in the median, and by about 0.3 e at most, in perchlorates, where our DFT code's match a calculation with all the electrons."}, "notes": ["Sites are numbered by element in the order of the structure's list, and are given only where an element's atoms differ by 0.05 e or more.", "A Bader charge is not an oxidation state: in a salt it's usually smaller, and in an alloy it also counts how the atoms share the space.", "Our own script averages the atoms' charges, and gives any maximum of the density on a bond between two like atoms of a non-metal or metalloid to those atoms.", "Electrons between the atoms, as in an electride, count as an atom's unless the density has a maximum there.", "The values leave out spin–orbit coupling."], "structure": {"cell": {"a": 7.79, "b": 13.398, "c": 7.705, "beta": 109.47}, "sites": [["La", "4i", 0.213, 0, 0.7701], ["La", "8j", 0.2163, 0.1452, 0.2173], ["C", "2a", 0, 0, 0], ["Te", "2d", 0, 0.5, 0.5], ["Te", "4g", 0, 0.336, 0], ["Te", "4h", 0, 0.1805, 0.5]], "relaxed_in": "r²SCAN+rVV10", "starting_structure": "a calculated one from the Alexandria database"}, "values": {"mean_charges_e": {"La": 1.51, "C": -2.19, "Te": -1.37}, "charges_of_unlike_sites_e": {"Te1": -1.35, "Te2": -1.4, "Te3": -1.36}, "mean_basin_volumes_Å3": {"La": 24.3, "C": 23.8, "Te": 41.9}}, "ground_state": {"method": "r²SCAN+rVV10", "program": "our DFT code", "energy_above_hull_meV_per_atom": 29, "magnetic_order": "none"}, "run_times": {"this_property": ["Our DFT code, r²SCAN+rVV10 single point with Bader charges (12 atoms, 294 k-points): 31 s on 16 vCPUs (AMD EPYC)."]}}